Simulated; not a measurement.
{"material": "YS on GaN(000-1)", "family": "contacts to nitride semiconductors", "design": {"semiconductor": "GaN", "face": "(000-1)", "contact": "YS"}, "name": "YS on GaN(000-1)", "semiconductor": "GaN", "semiconductor_face": "(000-1)", "contact": "YS", "contact_structure": "relaxed from COD 1539528", "contact_space_group": "Fm-3m", "spin": "none, so any magnetic order is left out", "terminating_element": null, "segregated_element": null, "method": "Periodic cells of alternating semiconductor and contact, each with two interfaces and its own orientation of the contact, which takes the strain. The learned potential PET-MAD chose each cell's endings and arrangement. Our DFT code then relaxed all but the semiconductor's middle in r²SCAN (PAW, 480 eV). A barrier joins r²SCAN's Fermi level to the bulk's HSE06 band edges through the electrostatic potential in that middle, with spin–orbit coupling in the valence edge. It is the named face's, and the interface energy is the mean of that face's and the opposite one's. The interface energy is against the bulk semiconductor and the strained contact, whose strain energy is the learned potential's, at the chemical potentials given, which are in the middle of any range that is left free, and against the pure element for any added atoms. That with no reservoir has each cell at the potentials that favour it least, of those that the two crystals allow. A relaxation has settled once its forces are under 0.12 eV/Å and the next step promises under 0.03 eV, or once they are under 0.35 eV/Å and two steps have gained under 0.03 eV.", "check_against_measurements": {"summary": "This method failed its comparison with measurements on such contacts. Against published electron barriers of 13 contacts on GaN and AlN, it was 1.16 eV off (root mean square), though studies of n-type and p-type layers differ by more than that among themselves. Within one study, the difference between two contacts was 1.00 eV off, which is worse than the 0.42 eV of predicting none. AlGaN₂, BN, most compounds and interface energies are unchecked. That comparison came before the search was made to favour stoichiometric faces, and a rerun of most of its cases was still worse than predicting none. The calculated gaps of GaN and AlN are 3.15 and 5.61 eV, against a measured 3.43 (Liu et al., MRS Proceedings) and 6.02 (Physical Review B 82, 075208, 2010). So these values are this method's, and aren't known to be a real contact's.", "properties": {}}, "notes": ["on this polar face the barrier is rough, as the potential's slope in the semiconductor's middle is followed in a straight line to the face", "every interface is clean and at 0 K; the search lets the outer 3 to 4 Å of each crystal mix, which for a reactive metal can take up most or all of the contact, as that may be only 11 Å thick", "the search is short and can miss the lowest arrangement, and the barriers have no image lowering or band bending", "the k-mesh is shifted to leave out the zone's centre, so states at a band's very edge aren't sampled; a negative barrier means that the Fermi level lies in the band, and its size is rough", "VASP supplied the band edges' small steps from the k-mesh to the true extrema, and the spin–orbit shift", "in choosing the cells, any more or less N than a stoichiometric face has was priced at whichever end of the semiconductor's range of chemical potentials favours it least", "the search could add or remove outer atoms, so the element that meets the contact needn't be the one that usually ends this face"], "caution": "Some of these results are doubtful; see the notes after them.", "electron_barrier_eV": 0.52, "hole_barrier_eV": 2.64, "hse06_band_gap_eV": 3.15, "interface_energy_J_per_m2": 0.75, "interface_energy_with_no_reservoir_J_per_m2": 1.48, "values_are": "means over the cells", "cells_without_a_result": 0, "barrier_standard_error_eV": 0.45, "barrier_standard_error_is": "from these cells' scatter", "chemical_potentials_against_the_elements_eV": {"Ga": -0.65, "N": -0.65, "Y": -2.28, "S": -2.28}, "cells": [{"contact_face": "(100)", "contact_strains_percent": [-0.1, -3.8], "area_angstrom2": 44.0, "formula": "Ga44N45S15Y15", "electron_barrier_eV": 0.07, "hole_barrier_eV": 3.09, "interface_energy_J_per_m2": 0.88, "rough_electron_barrier_at_the_opposite_face_eV": 2.02, "depth_of_the_deepest_atom_whose_bonding_differs_from_the_bulks_angstrom": 5.2, "k_mesh": [6, 4, 1], "largest_force_eV_per_angstrom": 0.056, "relaxation_settled": true, "thickest_mixed_layer_angstrom": 0.0, "contact_atoms": 30, "contact_atoms_over_3.6_angstrom_from_the_semiconductors": 18, "structure_from_the_learned_potential": {"lattice_angstrom": [[4.783, 2.761, 0.0], [-6.377, 5.523, 0.0], [1.844, 0.468, 38.397]], "species": ["S", "Y", "Y", "S", "S", "Y", "S", "S", "S", "Y", "Y", "Y", "N", "N", "Ga", "Ga", "N", "N", "N", "Ga", "Ga", "Ga", "Ga", "N", "N", "Ga", "N", "N", "Ga", "Ga", "N", "Ga", "Ga", "Ga", "Ga", "Ga", "N", "N", "N", "N", "N", "Ga", "Ga", "Ga", "Ga", "Ga", "N", "N", "N", "N", "N", "Ga", "Ga", "Ga", "Ga", "Ga", "N", "N", "N", "N", "N", "Ga", "Ga", "Ga", "Ga", "Ga", "N", "N", "N", "N", "N", "Ga", "Ga", "Ga", "Ga", "Ga", "N", "N", "N", "N", "N", "Ga", "Ga", "Ga", "Ga", "Ga", "N", "N", "N", "N", "N", "Ga", "Ga", "Ga", "Ga", "Ga", "N", "N", "N", "N", "N", "Y", "Y", "Y", "S", "S", "S", "S", "S", "S", "Y", "Y", "Y", "Y", "Y", "Y", "S", "S", "S"], "cartesian_positions_angstrom": [[-4.26, 4.903, -16.484], [0.788, 1.664, -16.584], [-2.946, 2.61, -16.575], [-0.548, 3.98, -16.442], [3.172, 3.056, -16.45], [-1.869, 6.283, -16.487], [-3.016, 2.696, -13.778], [0.828, 1.561, -13.786], [-1.817, 6.311, -13.547], [-0.553, 3.905, -13.642], [3.109, 3.086, -13.646], [-3.712, 5.211, -11.691], [-0.575, 3.456, -11.341], [2.713, 3.287, -11.343], [-2.057, 2.379, -10.61], [1.038, 2.541, -10.618], [-3.752, 3.358, -10.475], [1.039, 0.582, -10.482], [-2.142, 6.118, -10.188], [-0.56, 5.207, -10.652], [4.236, 2.422, -10.657], [-3.574, 3.484, -8.416], [-5.144, 6.2, -8.42], [-1.947, 2.45, -8.68], [1.151, 2.603, -8.694], [-1.952, 6.232, -8.159], [-0.302, 5.301, -7.609], [4.444, 2.606, -7.611], [-0.442, 3.269, -7.74], [2.608, 3.488, -7.743], [-3.555, 5.308, -7.625], [-3.285, 5.468, -5.587], [-1.5, 2.75, -5.506], [-0.04, 5.502, -5.571], [-0.039, -0.025, -5.571], [1.629, 2.844, -5.511], [-4.821, 6.454, -4.944], [-3.194, 3.642, -4.947], [-1.655, 6.407, -4.954], [3.25, 3.692, -4.804], [0.039, 3.731, -4.803], [-4.783, 6.443, -2.917], [-3.188, 3.682, -2.917], [-1.594, 6.443, -2.917], [3.188, 3.682, -2.917], [0.0, 3.682, -2.917], [-3.188, 5.522, -2.277], [-1.594, 2.761, -2.277], [0.0, 5.522, -2.277], [0.0, 0.0, -2.277], [1.594, 2.761, -2.277], [-3.188, 5.522, -0.32], [-1.594, 2.761, -0.32], [0.0, 5.522, -0.32], [0.0, 0.0, -0.32], [1.594, 2.761, -0.32], [-4.783, 6.443, 0.32], [-3.188, 3.682, 0.32], [-1.594, 6.443, 0.32], [3.188, 3.682, 0.32], [0.0, 3.682, 0.32], [-4.783, 6.443, 2.277], [-3.188, 3.682, 2.277], [-1.594, 6.443, 2.277], [3.188, 3.682, 2.277], [0.0, 3.682, 2.277], [-3.188, 5.522, 2.917], [-1.594, 2.761, 2.917], [0.0, 5.522, 2.917], [0.0, 0.0, 2.917], [1.594, 2.761, 2.917], [-3.19, 5.522, 4.861], [-1.587, 2.768, 4.863], [0.004, 5.521, 4.863], [-0.004, 0.003, 4.861], [1.593, 2.77, 4.863], [-4.786, 6.448, 5.502], [-3.185, 3.679, 5.514], [-1.594, 6.441, 5.502], [3.186, 3.69, 5.514], [0.003, 3.686, 5.534], [1.582, 0.93, 7.433], [-1.597, 6.434, 7.432], [-3.175, 3.669, 7.451], [3.18, 3.706, 7.451], [0.011, 3.692, 7.484], [-3.206, 5.515, 8.069], [4.764, 2.756, 8.068], [0.002, 5.548, 8.126], [1.613, 2.757, 8.127], [-1.579, 2.775, 8.152], [-3.285, 5.496, 9.967], [-1.67, 8.221, 9.965], [-0.015, 5.597, 10.06], [1.648, 2.723, 10.062], [-1.496, 2.826, 10.104], [-1.698, 6.41, 10.728], [-4.868, 6.378, 10.726], [0.121, 3.758, 10.751], [-3.125, 3.696, 10.854], [3.229, 3.741, 10.852], [1.451, 4.538, 12.456], [0.237, 0.811, 12.661], [-2.378, 5.346, 12.671], [-0.03, 6.763, 13.601], [2.64, 2.137, 13.586], [-1.027, 3.1, 13.629], [-2.422, 5.367, 16.262], [0.235, 0.764, 16.28], [1.298, 4.447, 16.304], [-0.029, 6.744, 16.362], [2.624, 2.147, 16.336], [-1.096, 3.065, 16.366], [1.302, 4.448, 19.15], [0.238, 0.764, 19.139], [-2.421, 5.367, 19.106], [2.629, 2.144, 19.078], [-0.03, 6.748, 19.136], [-1.092, 3.07, 19.095]]}, "structure_relaxed_in_r2scan": {"lattice_angstrom": [[4.783, 2.761, 0.0], [-6.377, 5.523, 0.0], [1.874, 0.486, 38.358]], "species": ["S", "Y", "Y", "S", "S", "Y", "S", "S", "S", "Y", "Y", "Y", "N", "N", "Ga", "Ga", "N", "N", "N", "Ga", "Ga", "Ga", "Ga", "N", "N", "Ga", "N", "N", "Ga", "Ga", "N", "Ga", "Ga", "Ga", "Ga", "Ga", "N", "N", "N", "N", "N", "Ga", "Ga", "Ga", "Ga", "Ga", "N", "N", "N", "N", "N", "Ga", "Ga", "Ga", "Ga", "Ga", "N", "N", "N", "N", "N", "Ga", "Ga", "Ga", "Ga", "Ga", "N", "N", "N", "N", "N", "Ga", "Ga", "Ga", "Ga", "Ga", "N", "N", "N", "N", "N", "Ga", "Ga", "Ga", "Ga", "Ga", "N", "N", "N", "N", "N", "Ga", "Ga", "Ga", "Ga", "Ga", "N", "N", "N", "N", "N", "Y", "Y", "Y", "S", "S", "S", "S", "S", "S", "Y", "Y", "Y", "Y", "Y", "Y", "S", "S", "S"], "cartesian_positions_angstrom": [[-4.285, 4.884, -16.495], [0.768, 1.637, -16.563], [-2.971, 2.602, -16.558], [-0.566, 3.959, -16.442], [3.146, 3.041, -16.448], [-1.892, 6.265, -16.473], [-3.031, 2.676, -13.805], [0.81, 1.552, -13.809], [-1.857, 6.285, -13.57], [-0.564, 3.898, -13.621], [3.1, 3.074, -13.622], [-3.749, 5.192, -11.673], [-0.63, 3.437, -11.355], [2.667, 3.248, -11.355], [-2.115, 2.342, -10.62], [0.977, 2.511, -10.619], [-3.805, 3.329, -10.504], [0.986, 0.554, -10.505], [-2.201, 6.086, -10.175], [-0.614, 5.179, -10.62], [4.184, 2.391, -10.621], [-3.597, 3.465, -8.42], [-5.169, 6.189, -8.42], [-1.992, 2.407, -8.714], [1.094, 2.585, -8.712], [-1.976, 6.218, -8.136], [-0.326, 5.293, -7.624], [4.426, 2.586, -7.624], [-0.51, 3.224, -7.729], [2.543, 3.463, -7.728], [-3.579, 5.291, -7.621], [-3.291, 5.461, -5.575], [-1.478, 2.757, -5.523], [-0.037, 5.486, -5.57], [-0.048, -0.018, -5.57], [1.651, 2.861, -5.521], [-4.818, 6.454, -4.926], [-3.196, 3.644, -4.925], [-1.649, 6.409, -4.945], [3.264, 3.702, -4.781], [0.058, 3.734, -4.782], [-4.783, 6.443, -2.917], [-3.188, 3.682, -2.917], [-1.594, 6.443, -2.917], [3.188, 3.682, -2.917], [0.0, 3.682, -2.917], [-3.188, 5.522, -2.277], [-1.594, 2.761, -2.277], [0.0, 5.522, -2.277], [0.0, 0.0, -2.277], [1.594, 2.761, -2.277], [-3.188, 5.522, -0.32], [-1.594, 2.761, -0.32], [0.0, 5.522, -0.32], [0.0, 0.0, -0.32], [1.594, 2.761, -0.32], [-4.783, 6.443, 0.32], [-3.188, 3.682, 0.32], [-1.594, 6.443, 0.32], [3.188, 3.682, 0.32], [0.0, 3.682, 0.32], [-4.783, 6.443, 2.277], [-3.188, 3.682, 2.277], [-1.594, 6.443, 2.277], [3.188, 3.682, 2.277], [0.0, 3.682, 2.277], [-3.188, 5.522, 2.917], [-1.594, 2.761, 2.917], [0.0, 5.522, 2.917], [0.0, 0.0, 2.917], [1.594, 2.761, 2.917], [-3.192, 5.519, 4.86], [-1.589, 2.766, 4.862], [0.002, 5.519, 4.862], [-0.006, 0.0, 4.86], [1.591, 2.766, 4.862], [-4.788, 6.445, 5.503], [-3.186, 3.677, 5.513], [-1.597, 6.439, 5.503], [3.185, 3.688, 5.513], [0.002, 3.684, 5.533], [1.58, 0.924, 7.44], [-1.601, 6.432, 7.44], [-3.178, 3.667, 7.456], [3.179, 3.702, 7.456], [0.009, 3.689, 7.49], [-3.209, 5.512, 8.07], [4.762, 2.752, 8.068], [-0.001, 5.545, 8.117], [1.611, 2.753, 8.117], [-1.581, 2.772, 8.142], [-3.284, 5.491, 9.986], [-1.672, 8.221, 9.983], [-0.014, 5.589, 10.071], [1.644, 2.722, 10.072], [-1.503, 2.818, 10.118], [-1.699, 6.399, 10.724], [-4.876, 6.379, 10.722], [0.12, 3.754, 10.732], [-3.133, 3.688, 10.83], [3.221, 3.733, 10.828], [1.438, 4.524, 12.498], [0.249, 0.802, 12.694], [-2.376, 5.351, 12.702], [-0.023, 6.752, 13.572], [2.637, 2.142, 13.562], [-1.021, 3.1, 13.594], [-2.413, 5.368, 16.202], [0.244, 0.765, 16.229], [1.313, 4.451, 16.264], [-0.02, 6.746, 16.334], [2.633, 2.146, 16.312], [-1.079, 3.072, 16.33], [1.3, 4.449, 19.112], [0.249, 0.766, 19.103], [-2.412, 5.369, 19.074], [2.641, 2.146, 19.053], [-0.021, 6.75, 19.101], [-1.09, 3.068, 19.063]]}}, {"contact_face": "(111)", "contact_strains_percent": [-5.8, -5.8], "area_angstrom2": 35.2, "formula": "Ga31N33S13Y15", "electron_barrier_eV": 0.96, "hole_barrier_eV": 2.19, "interface_energy_J_per_m2": 0.63, "rough_electron_barrier_at_the_opposite_face_eV": -0.01, "k_mesh": [6, 6, 1], "largest_force_eV_per_angstrom": 0.165, "relaxation_settled": true, "thickest_mixed_layer_angstrom": 1.0, "contact_atoms": 28, "contact_atoms_over_3.6_angstrom_from_the_semiconductors": 16, "structure_from_the_learned_potential": {"lattice_angstrom": [[6.377, 0.0, 0.0], [3.188, 5.523, 0.0], [0.818, -3.128, 37.912]], "species": ["S", "S", "S", "Y", "Y", "N", "N", "S", "Y", "Ga", "N", "Ga", "N", "Ga", "N", "N", "Ga", "Ga", "Ga", "Ga", "Ga", "N", "N", "N", "N", "Ga", "Ga", "Ga", "Ga", "N", "N", "N", "N", "Ga", "Ga", "Ga", "Ga", "N", "N", "N", "N", "Ga", "Ga", "Ga", "Ga", "N", "N", "N", "N", "Ga", "Ga", "Ga", "Ga", "N", "N", "N", "N", "Ga", "Ga", "Ga", "Ga", "N", "N", "N", "N", "Ga", "Ga", "Ga", "Y", "N", "N", "N", "Y", "Y", "S", "S", "S", "Y", "Y", "Y", "S", "S", "S", "Y", "Y", "Y", "S", "S", "S", "Y", "Y", "Y"], "cartesian_positions_angstrom": [[2.389, 1.289, -13.256], [5.512, 3.109, -13.254], [2.345, 4.997, -13.165], [7.576, 3.004, -11.352], [4.642, 5.0, -11.304], [2.249, 1.275, -10.204], [5.659, 3.258, -10.21], [2.31, 4.959, -9.966], [4.363, 1.513, -11.163], [6.244, 3.607, -8.3], [3.188, -0.084, -7.53], [3.138, 3.76, -7.904], [4.702, 2.718, -7.484], [1.747, 1.007, -8.272], [7.902, 2.799, -7.542], [0.16, 0.084, -7.395], [4.832, 0.833, -7.832], [0.058, 0.026, -5.434], [1.562, 2.765, -5.53], [3.173, -0.033, -5.519], [4.766, 2.757, -5.473], [4.781, 0.901, -4.914], [6.358, 3.668, -4.888], [1.636, 0.945, -4.873], [3.168, 3.686, -4.908], [4.783, 0.92, -2.917], [6.377, 3.682, -2.917], [1.594, 0.92, -2.917], [3.188, 3.682, -2.917], [0.0, 0.0, -2.277], [1.594, 2.761, -2.277], [3.188, 0.0, -2.277], [4.783, 2.761, -2.277], [0.0, 0.0, -0.32], [1.594, 2.761, -0.32], [3.188, 0.0, -0.32], [4.783, 2.761, -0.32], [4.783, 0.92, 0.32], [6.377, 3.682, 0.32], [1.594, 0.92, 0.32], [3.188, 3.682, 0.32], [4.783, 0.92, 2.277], [6.377, 3.682, 2.277], [1.594, 0.92, 2.277], [3.188, 3.682, 2.277], [0.0, 0.0, 2.917], [1.594, 2.761, 2.917], [3.188, 0.0, 2.917], [4.783, 2.761, 2.917], [-0.001, 0.007, 4.866], [1.596, 2.768, 4.86], [3.186, 0.0, 4.865], [4.789, 2.758, 4.87], [4.774, 0.914, 5.511], [6.383, 3.684, 5.52], [1.596, 0.93, 5.513], [3.191, 3.684, 5.489], [3.214, 3.682, 7.424], [1.585, 0.944, 7.461], [4.768, 0.917, 7.464], [6.375, 3.676, 7.47], [6.365, 0.018, 8.076], [4.786, 2.749, 8.094], [7.98, 2.77, 8.14], [3.179, -0.002, 8.155], [3.379, 5.176, 10.029], [1.951, 3.179, 10.034], [5.821, 5.397, 10.039], [4.839, 2.624, 10.351], [6.789, 3.806, 11.109], [2.845, 1.53, 11.115], [5.846, 0.879, 11.327], [7.389, 1.895, 12.502], [4.199, 0.058, 12.508], [6.351, 0.013, 14.431], [6.371, 3.685, 14.439], [3.162, 1.834, 14.44], [5.292, 1.846, 16.137], [8.498, 3.683, 16.138], [2.097, -0.014, 16.137], [4.231, 0.002, 17.823], [7.426, 1.843, 17.824], [4.234, 3.68, 17.836], [6.361, 3.681, 19.542], [6.358, -0.001, 19.541], [3.172, 1.84, 19.55], [5.308, 1.844, 21.246], [8.483, 3.689, 21.255], [2.102, -0.007, 21.242], [4.217, 0.025, 22.899], [7.44, 1.831, 22.909], [4.232, 3.666, 22.909]]}, "structure_relaxed_in_r2scan": {"lattice_angstrom": [[6.377, 0.0, 0.0], [3.188, 5.523, 0.0], [0.766, -3.055, 37.853]], "species": ["S", "S", "S", "Y", "Y", "N", "N", "S", "Y", "Ga", "N", "Ga", "N", "Ga", "N", "N", "Ga", "Ga", "Ga", "Ga", "Ga", "N", "N", "N", "N", "Ga", "Ga", "Ga", "Ga", "N", "N", "N", "N", "Ga", "Ga", "Ga", "Ga", "N", "N", "N", "N", "Ga", "Ga", "Ga", "Ga", "N", "N", "N", "N", "Ga", "Ga", "Ga", "Ga", "N", "N", "N", "N", "Ga", "Ga", "Ga", "Ga", "N", "N", "N", "N", "Ga", "Ga", "Ga", "Y", "N", "N", "N", "Y", "Y", "S", "S", "S", "Y", "Y", "Y", "S", "S", "S", "Y", "Y", "Y", "S", "S", "S", "Y", "Y", "Y"], "cartesian_positions_angstrom": [[2.442, 1.216, -13.228], [5.567, 3.035, -13.225], [2.399, 4.922, -13.138], [7.611, 2.946, -11.354], [4.689, 4.943, -11.327], [2.239, 1.248, -10.162], [5.699, 3.264, -10.161], [2.34, 4.944, -9.961], [4.371, 1.499, -11.177], [6.244, 3.62, -8.298], [3.188, -0.07, -7.508], [3.131, 3.771, -7.932], [4.694, 2.729, -7.469], [1.738, 1.01, -8.274], [7.904, 2.805, -7.514], [0.138, 0.096, -7.387], [4.82, 0.848, -7.947], [0.051, 0.039, -5.455], [1.563, 2.77, -5.537], [3.178, -0.025, -5.537], [4.762, 2.757, -5.492], [4.779, 0.91, -4.888], [6.356, 3.673, -4.876], [1.635, 0.948, -4.858], [3.17, 3.695, -4.889], [4.783, 0.92, -2.917], [6.377, 3.682, -2.917], [1.594, 0.92, -2.917], [3.188, 3.682, -2.917], [0.0, 0.0, -2.277], [1.594, 2.761, -2.277], [3.188, 0.0, -2.277], [4.783, 2.761, -2.277], [0.0, 0.0, -0.32], [1.594, 2.761, -0.32], [3.188, 0.0, -0.32], [4.783, 2.761, -0.32], [4.783, 0.92, 0.32], [6.377, 3.682, 0.32], [1.594, 0.92, 0.32], [3.188, 3.682, 0.32], [4.783, 0.92, 2.277], [6.377, 3.682, 2.277], [1.594, 0.92, 2.277], [3.188, 3.682, 2.277], [0.0, 0.0, 2.917], [1.594, 2.761, 2.917], [3.188, 0.0, 2.917], [4.783, 2.761, 2.917], [0.002, 0.003, 4.876], [1.598, 2.763, 4.87], [3.189, -0.001, 4.872], [4.79, 2.755, 4.878], [4.779, 0.913, 5.504], [6.384, 3.683, 5.51], [1.599, 0.925, 5.51], [3.193, 3.68, 5.491], [3.206, 3.676, 7.439], [1.584, 0.931, 7.47], [4.771, 0.906, 7.468], [6.374, 3.671, 7.47], [6.367, 0.01, 8.068], [4.789, 2.739, 8.082], [7.974, 2.762, 8.127], [3.181, -0.006, 8.138], [3.383, 5.171, 10.033], [1.961, 3.162, 10.035], [5.829, 5.385, 10.041], [4.838, 2.632, 10.341], [6.818, 3.8, 11.124], [2.843, 1.504, 11.129], [5.843, 0.895, 11.319], [7.378, 1.901, 12.504], [4.206, 0.072, 12.508], [6.354, 0.023, 14.433], [6.355, 3.696, 14.444], [3.155, 1.853, 14.445], [5.279, 1.858, 16.117], [8.49, 3.704, 16.12], [2.099, 0.002, 16.116], [4.22, 0.026, 17.797], [7.411, 1.86, 17.793], [4.226, 3.7, 17.804], [6.347, 3.704, 19.481], [6.353, 0.016, 19.481], [3.169, 1.847, 19.494], [5.318, 1.836, 21.234], [8.483, 3.687, 21.248], [2.106, -0.022, 21.23], [4.211, 0.037, 22.97], [7.462, 1.808, 22.977], [4.241, 3.644, 22.981]]}}], "notes_on_the_results": {"notes": ["in cell 2 one or more of the contact's atoms have at least four N neighbours, as in their nitride, which the mixed layer's thickness can miss; the barrier is that of this reacted interface", "at electron barriers under 0.29 eV the Fermi level is inside r²SCAN's own conduction band, whose electrons may hold the barrier up", "the search could add or remove atoms at the chemical potentials given, as if from a reservoir, and the interface energy includes what that gained; had the two crystals been their only source, with pure elements left over, the same cells would give 1.48 J/m², or less if those elements reacted in turn"]}, "run_times": ["structure search with the learned potential PET-MAD, 2 runs (92 to 119 atoms): 417 to 714 s each on 16 vCPUs (AMD EPYC).", "r²SCAN relaxation in our DFT code, 2 runs (92 to 119 atoms): 103 to 416 s each on 16 vCPUs (Intel Xeon).", "r²SCAN single point in our DFT code (119 atoms): 624 s on 16 vCPUs (Intel Xeon).", "r²SCAN single point in our DFT code (92 atoms): 214 s on 16 vCPUs (Intel Xeon)."]}